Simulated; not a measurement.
{"formula": "Ca3Fe2O5Cl2", "space_group": "I4/mmm", "property": "band gap", "method": {"name": "HSE06, without phonons or spin–orbit coupling", "program": "dft", "known_error": "In our tests on 44 magnetic insulators of 3d metals, HSE06 missed the measured gap, mostly an edge of absorption, by 0.7 eV on average, and was usually too wide."}, "notes": ["Whether the gap is direct is judged in the zone of the magnetic cell, which is twice as large as the crystal's primitive cell and folds its bands.", "Excitations within a partly filled d shell can absorb light far below this gap.", "The remaining notes are on the crystal's structure and ground state.", "r²SCAN+U+rVV10 can choose the wrong magnetic order, or give one to a crystal that really has none."], "structure": {"cell": {"a": 3.859, "c": 22.872}, "sites": [["Ca", "2a", 0, 0, 0], ["Ca", "4e", 0, 0, 0.1554], ["Fe", "4e", 0, 0, 0.4179], ["O", "2b", 0, 0, 0.5], ["O", "8g", 0, 0.5, 0.0932], ["Cl", "4e", 0, 0, 0.2948]], "relaxed_in": "r²SCAN+U+rVV10 (U = 2.5 eV on Fe)", "starting_structure": "a calculated one from the Materials Project"}, "values": {"band_gap_eV": 3.68, "gap_type": "indirect", "least_direct_gap_eV": 3.72, "sizes_of_the_largest_moments_within_atomic_spheres_μB": {"Fe": 3.81}}, "measured": ["The measured optical gap is 2.08 eV, from a direct-gap Tauc fit, at an unstated temperature, by optical absorption, taken here to be of the form with space group I4/mmm (May et al., Physical Review Materials, 2025).", "A measured optical gap includes the effect of vibrations, which usually narrow it, by as much as 1 eV in the widest gaps. The exciton's binding lowers it too, and only some calculations include that. It can lie above a calculated one where the gap is indirect or forbidden, or where it is read from a Tauc plot, which depends on the kind of transition that is assumed."], "ground_state": {"method": "r²SCAN+U+rVV10", "program": "dft", "energy_above_hull_meV_per_atom": 16, "band_gap_eV": 2.64, "magnetic_order": "antiferromagnetic"}, "run_times": {"this_property": ["HSE06 single point with band energies (24 atoms, 20 k-points, bands at 11 k-points, spin-polarised): 1.8 min on 16 vCPUs (AMD EPYC)."]}}